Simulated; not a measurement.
{"formula": "RbBiCr4O14", "space_group": "P2_1/c", "property": "point defect", "of": {"defect": "Sn on Bi's site"}, "method": {"name": "r²SCAN supercell at one k-point, searched from several starting structures in PBEsol, relaxed in VASP, given its energies by single points in our DFT code, corrected for its size, and set against HSE06's band edges", "program": "VASP 6.6.1 for the supercells' structures, with our DFT code for their energies, our DFT code for the band edges and the permittivity, and pydefect 0.10.1 for the correction", "known_error": "Twenty donors' levels were 0.15 eV from measured ones on average, but the seven deeper than 0.1 eV were 0.4 off and the worst 1.4; formation energies were 0.5 eV off for Schottky and Frenkel pairs, nearly all in halides, and a like calculation of neutral oxygen vacancies was 0.8 eV off. All those tests but the oxygen vacancies' had VASP's energies for the supercells, and not our DFT code's. The cells weren't relaxed again in our DFT code, which would usually change the energies only slightly. A capture's relaxation and emission peak are more sensitive to that."}, "notes": ["Charges from +1 to −1 were calculated, in a supercell of 160 atoms whose images lie 12.0 Å apart. There, at one mean-value k-point, away from Γ, VASP relaxed nine defect structures with PBEsol, and then, with r²SCAN, the best at each charge that the defect held. A relaxation stops, often at its first step in the second functional, once it is predicted to gain under 4 meV more in the first or 8 meV in the second, and that gain is counted. One that runs out of steps may have up to 50 meV left. The size correction (after Kumagai and Oba) uses a static permittivity of 8 to 22 by axis."], "caution": "Some of these results are doubtful; see the notes after them.", "structure": {"cell": {"a": 8.88, "b": 17.04, "c": 8.3, "beta": 91.71}, "sites": [["Rb", "4e", -0.0029, 0.1234, 0.2639], ["Bi", "4e", 0.4913, 0.1245, 0.2911], ["Cr", "4e", 0.2341, 0.0518, 0.6315], ["Cr", "4e", 0.2695, 0.7033, 0.8377], ["Cr", "4e", 0.2846, 0.1845, 0.9159], ["Cr", "4e", 0.2984, 0.5589, 0.5871], ["O", "4e", 0.0566, 0.0476, 0.6387], ["O", "4e", 0.1267, 0.7066, 0.9466], ["O", "4e", 0.126, 0.2217, 0.8736], ["O", "4e", 0.1637, 0.5176, 0.4907], ["O", "4e", 0.2243, 0.6444, 0.6706], ["O", "4e", 0.2794, 0.1, 0.4705], ["O", "4e", 0.3035, 0.5369, 0.1335], ["O", "4e", 0.2933, 0.1607, 0.1086], ["O", "4e", 0.308, 0.7071, 0.2755], ["O", "4e", 0.3096, 0.1007, 0.7994], ["O", "4e", 0.3663, 0.5016, 0.7269], ["O", "4e", 0.4099, 0.6643, 0.9348], ["O", "4e", 0.4172, 0.2449, 0.8711], ["O", "4e", 0.4299, 0.5839, 0.4642]], "relaxed_in": "r²SCAN", "starting_structure": "a measured one from the Crystallography Open Database"}, "values": {"host_band_gap_eV": 3.42, "stable_charges": [1, 0, -1], "transition_levels": [{"charges": "+1/0", "above_valence_band_eV": 2.64, "below_conduction_band_eV": 0.78}, {"charges": "0/-1", "above_valence_band_eV": 2.8, "below_conduction_band_eV": 0.62}], "formation_energy_with_fermi_level_at_valence_band_top_eV": {"+1": -0.73, "0": 1.92, "-1": 4.72}, "formation_energy_with_fermi_level_in_mid_gap_eV": 0.98, "growth_for_these_energies": {"chemical_potentials_from_elements_at_0_K_eV": {"Sn": -5.58, "Bi": -4.17}, "in_equilibrium_with": ["solid Bi₂Cr₄O₁₅", "solid RbCr₃O₈ from the Materials Project", "solid RbBiCr₂O₈ from the Materials Project", "solid SnO₂ from the Materials Project"]}, "unpaired_electrons": {"+1": 0, "0": 1, "-1": 0}, "capture_of_a_carrier": {"charge_before": -1, "captures": "hole", "zero_phonon_line_eV": 2.8, "relaxation_energy_eV": null, "mean_phonon_energy_meV": null, "huang_rhys_factor": null, "classical_barrier_to_nonradiative_capture_eV": null, "emission_peak_if_radiative_eV": null, "emission_width_at_300_K_eV": null}}, "ground_state": {"method": "r²SCAN", "program": "our DFT code", "energy_above_hull_meV_per_atom": 1, "magnetic_order": "none"}, "notes_on_the_results": {"notes": ["Aligned by the mean electrostatic potential, HSE06's valence-band top lies 0.57 eV below r²SCAN's, and its conduction-band bottom 0.41 eV above r²SCAN's, whose gap is 2.44 eV with the supercell's settings. These values leave out spin–orbit coupling, which narrows the ground state's gap by 0.06 eV. Unless it is said below, a deep level stays put while those edges move, so its depth changes by that edge's shift.", "The formation energies and levels are from single points in our DFT code with r²SCAN, at the same k-point, on the structures that VASP relaxed: the perfect cell's and the defect's at charges of +1, 0 and −1. The elements' energies are our DFT code's too, as the chemical potentials are. The structures, the spins, the orbitals that decide which states count and the relaxation that follows a capture are VASP's. So are r²SCAN's own gap and band edges above, and the energy by which the perfect crystal traps a carrier, which therefore compares only roughly with the energies here.", "At a charge of −1, it has 8 O at 2.32 to 2.50 Å, where Bi had 8 O at 2.35 to 2.51 Å. At a charge of 0, with one unpaired electron and 58% of the atoms' spin on three Cr and one Sn, it has 8 O at 2.12 to 2.35 Å, where Bi had 8 O at 2.35 to 2.51 Å. At a charge of +1, it has 8 O at 2.10 to 2.30 Å, where Bi had 8 O at 2.35 to 2.51 Å.", "By these energies the crystal can't form from O₂ at 1000 K and 1 bar (−1.10 eV for O), so the growth that needs the least of that gas is taken, whether or not it is the best.", "At a charge of −1 the defect can capture a hole from the valence-band top, which frees 2.80 eV. The energy that the atoms then give to phonons is too sensitive to the small forces that were left on the initial structure, so it isn't given, and nor is what follows from it. Any error in HSE06's gap passes into these energies. The hole is taken from its band's edge, though by this method it first traps itself in this crystal, by 0.52 eV, which would lower the zero-phonon line by as much.", "With the Fermi level less than 0.73 eV above the valence-band top its energy is below zero, so it would form until it had pushed the Fermi level back.", "By this method, the last electron at a charge of −1 is bound hardly more deeply, if at all, than one that traps itself in the perfect crystal, which gains 0.63 eV with its self-interaction avoided. So it may belong or pass to the host, and that charge may not be stable. The charge 0 is stable by only 0.08 eV, which is within this method's error, so it may not be stable at all. Only the nearest neighbours are listed, so longer bonds may be left out. In such a compound of Bi and Cr, HSE06's gap may be too wide as well as too narrow, and the levels' depths err with it. The edges' error also passes into the formation energies of charged states, and of those with a shallow or localised carrier.", "The remaining notes are on the crystal's structure and ground state.", "Without spin–orbit coupling, a wide gap in r²SCAN of an oxide of Bi is typically within about 10% of the measured edge of absorption."]}, "run_times": {"this_property": ["Our DFT code, r²SCAN single point (80 atoms, 8 k-points): 13 s on 16 vCPUs (AMD EPYC).", "Our DFT code, HSE06 single point with band energies (80 atoms, 4 k-points, bands at 3 k-points): 6.7 min on 32 vCPUs (AMD EPYC).", "Our DFT code, r²SCAN single point with band energies (80 atoms, 16 k-points, bands at 4 k-points): 65 s on 16 vCPUs (Intel Xeon).", "Our DFT code, r²SCAN DFPT Γ-point phonons, permittivity and Born charges with their ground state (80 atoms, 18 k-points, further k-points of its own for the field's response): 21 min on 16 vCPUs (AMD EPYC).", "pydefect, finite-size charge corrections, 9 runs: 2 to 3 s each on 4 vCPUs (AMD EPYC), summing to 19 s.", "Our DFT code, r²SCAN single point, 3 runs (160 atoms, 1 k-point): from 1.7 min to 4.6 min (charged cell) on 4 vCPUs (Intel Xeon), summing to 11 min.", "Our DFT code, r²SCAN single point (160 atoms, 1 k-point, spin-polarised): 2.3 min on 16 vCPUs (Intel Xeon).", "Its runs, timed or not, include those on the perfect crystal, and any on an element, but not those behind its hull of competing phases."]}}